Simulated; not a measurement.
{"material": "amorphous Ta₀.₆La₀.₄O₂.₁ on Si₃Ge", "family": "amorphous insulators on silicon, germanium and other cubic channels", "design": {"channel": "Si3Ge", "host": "Ta", "guest": "La", "share": 0.4, "nitrogen": 0}, "what": "one cell of amorphous Ta₀.₆La₀.₄O₂.₁", "formula": "La12Ta18O63", "method": "Quenched from the melt with the learned potential PET-MAD, which also gave the vibrations, and relaxed with its cell in r²SCAN (our DFT code). The gap with vibrations is from one snapshot, so its difference from the gap at rest is noisy. A gap is at Γ. It passes over one filled level for every 20 anions, and up to as many empty ones that are spread over fewer than ten atoms. The optical permittivity is from r²SCAN in VASP.", "check_against_measurements": {"summary": "This method failed its check, against internal photoemission from one group on 12 channels and photoemission from seven groups on silicon. Between channels, a change in the insulator's conduction edge over the channel's valence edge was 0.68 eV off (root mean square), where 0.5 was allowed and predicting no change gives 0.70. A change of insulator was 0.69 eV off for electrons, against 0.64, and 0.87 for holes, against 0.92. Without silica, both were about twice as far off as predicting no change. Against internal photoemission, the conduction edges of insulators other than silica lay 0.5 eV too low on silicon, on average, and 0.5 eV too high on germanium. Barriers for holes were 0.7 eV too high on average, and Al₂O₃'s and HfO₂'s on silicon 0.9 to 2.3 eV too high. Nine of the alloy channels weren't compared, SiGe among them. The channel's gap, which the barrier for electrons subtracts, is unchecked, as are the density, the permittivity and the bonds.", "properties": {}}, "caveats": ["By our own rule, a cell is partly crystallised if its cations' strongest Bragg peak is over half a perfect crystal's. Glassy ones have 0.15 to 0.4 of it, and some lie between.", "The hybrid's gaps of these glasses can miss those of real films by about 2 eV either way. Silica's is 9.9 eV against a measured 8.9 (Afanas'ev and Stesmans, 2000)."], "quench_ps": 14.4, "partly_crystallised": false, "density_g_cm3": 7.114, "optical_permittivity_zz": 4.147, "gap_ev": {"r2scan": 3.983, "hse06": 5.039, "dielectric_dependent_pbe0": 5.725, "dielectric_dependent_pbe0_with_vibrations": 5.383}, "cations": {"La": {"anions_around": 7.5, "median_bond_angstrom": 2.504}, "Ta": {"anions_around": 5.611, "median_bond_angstrom": 1.958}}, "largest_force_left_ev_angstrom": 0.021, "structure_from_learned_potential": {"lattice_angstrom": [[11.111, 0.0, 0.0], [0.0, 11.111, 0.0], [0.0, 0.0, 11.111]], "sites_fractional": [["La", 0.7935, 0.9551, 0.0175], ["O", 0.4944, 0.645, 0.0115], ["Ta", 0.1533, 0.0398, 0.5702], ["La", 0.151, 0.2188, 0.3395], ["O", 0.1725, 0.0446, 0.9255], ["La", 0.4828, 0.071, 0.4896], ["Ta", 0.6729, 0.9658, 0.722], ["Ta", 0.918, 0.1889, 0.7702], ["O", 0.7876, 0.1289, 0.2942], ["La", 0.5405, 0.4101, 0.4361], ["O", 0.8186, 0.3508, 0.4235], ["O", 0.2908, 0.859, 0.2814], ["Ta", 0.6722, 0.6337, 0.6236], ["O", 0.0208, 0.0733, 0.6947], ["O", 0.6349, 0.4682, 0.624], ["O", 0.3722, 0.8976, 0.0531], ["O", 0.1988, 0.0819, 0.1758], ["Ta", 0.635, 0.1648, 0.2194], ["O", 0.012, 0.233, 0.1773], ["O", 0.3317, 0.4419, 0.9723], ["Ta", 0.8133, 0.1745, 0.4619], ["O", 0.204, 0.6123, 0.192], ["La", 0.9546, 0.4499, 0.5872], ["O", 0.677, 0.5282, 0.9104], ["O", 0.2781, 0.3581, 0.1904], ["O", 0.6415, 0.7173, 0.2123], ["O", 0.5168, 0.0194, 0.6929], ["O", 0.9735, 0.1279, 0.4483], ["Ta", 0.2932, 0.3351, 0.5908], ["Ta", 0.7172, 0.3721, 0.9757], ["O", 0.7203, 0.8226, 0.6445], ["La", 0.4837, 0.4804, 0.7964], ["O", 0.6048, 0.8903, 0.3999], ["Ta", 0.09, 0.8901, 0.9359], ["O", 0.6349, 0.0451, 0.1057], ["O", 0.2136, 0.6292, 0.4281], ["Ta", 0.341, 0.989, 0.1872], ["Ta", 0.399, 0.3114, 0.0747], ["O", 0.7982, 0.0598, 0.7928], ["Ta", 0.242, 0.6212, 0.6267], ["O", 0.6791, 0.4882, 0.1423], ["O", 0.4155, 0.5447, 0.32], ["O", 0.1587, 0.2845, 0.9794], ["O", 0.2699, 0.5711, 0.793], ["O", 0.3085, 0.3546, 0.4162], ["O", 0.0836, 0.4282, 0.3453], ["O", 0.0313, 0.3403, 0.7828], ["O", 0.1603, 0.4563, 0.6041], ["O", 0.3408, 0.7515, 0.5901], ["O", 0.8741, 0.7511, 0.4227], ["Ta", 0.7314, 0.7997, 0.3354], ["La", 0.2874, 0.6649, 0.0041], ["O", 0.1653, 0.2224, 0.568], ["O", 0.0088, 0.9792, 0.0712], ["Ta", 0.6507, 0.6288, 0.0614], ["O", 0.4476, 0.2612, 0.5845], ["O", 0.3799, 0.1527, 0.0331], ["O", 0.9564, 0.8636, 0.8443], ["O", 0.6124, 0.2109, 0.3995], ["O", 0.9437, 0.1619, 0.9444], ["O", 0.3827, 0.499, 0.5907], ["O", 0.7402, 0.2665, 0.1147], ["La", 0.4277, 0.7347, 0.405], ["O", 0.2668, 0.0015, 0.679], ["O", 0.5174, 0.3004, 0.1991], ["O", 0.8811, 0.4608, 0.0198], ["O", 0.2964, 0.3291, 0.769], ["O", 0.6314, 0.9116, 0.8745], ["O", 0.5467, 0.3352, 0.9621], ["O", 0.8176, 0.8838, 0.2252], ["O", 0.8401, 0.612, 0.6558], ["O", 0.4685, 0.0678, 0.2656], ["La", 0.938, 0.8116, 0.6307], ["Ta", 0.2451, 0.4981, 0.3082], ["O", 0.8091, 0.7085, 0.0112], ["O", 0.9533, 0.6044, 0.1995], ["O", 0.8616, 0.258, 0.6253], ["Ta", 0.9551, 0.6158, 0.036], ["O", 0.6272, 0.6514, 0.458], ["Ta", 0.0756, 0.144, 0.0481], ["La", 0.889, 0.3946, 0.2341], ["O", 0.5542, 0.6656, 0.7342], ["La", 0.0758, 0.7659, 0.3165], ["O", 0.0716, 0.7564, 0.0497], ["O", 0.0913, 0.5431, 0.9447], ["O", 0.2647, 0.0612, 0.4371], ["O", 0.2287, 0.8209, 0.8686], ["La", 0.3786, 0.9946, 0.8609], ["O", 0.7272, 0.0613, 0.5598], ["O", 0.7799, 0.2965, 0.8451], ["O", 0.086, 0.8969, 0.5006], ["Ta", 0.1721, 0.4058, 0.8645], ["O", 0.0807, 0.6682, 0.6388]]}, "structure_after_r2scan": {"lattice_angstrom": [[10.863, -0.057, 0.22], [-0.057, 11.54, -0.325], [0.22, -0.325, 11.06]], "sites_fractional": [["La", 0.7846, 0.9542, 0.0069], ["O", 0.4957, 0.6336, 0.0056], ["Ta", 0.1551, 0.0464, 0.5572], ["La", 0.1457, 0.2282, 0.3381], ["O", 0.1666, 0.0375, 0.925], ["La", 0.4854, 0.0807, 0.4965], ["Ta", 0.671, 0.9598, 0.7107], ["Ta", 0.9161, 0.182, 0.7714], ["O", 0.7798, 0.1146, 0.2842], ["La", 0.5332, 0.4097, 0.4272], ["O", 0.8383, 0.3307, 0.4247], ["O", 0.2832, 0.85, 0.2865], ["Ta", 0.6871, 0.6339, 0.6081], ["O", 0.0261, 0.0713, 0.6884], ["O", 0.6544, 0.4722, 0.6018], ["O", 0.3702, 0.9205, 0.0698], ["O", 0.2007, 0.0894, 0.1731], ["Ta", 0.6306, 0.1678, 0.2152], ["O", 0.0022, 0.2322, 0.1825], ["O", 0.3191, 0.4403, 0.9763], ["Ta", 0.8134, 0.1631, 0.4522], ["O", 0.1976, 0.6043, 0.1961], ["La", 0.9485, 0.4275, 0.5922], ["O", 0.6903, 0.5171, 0.9131], ["O", 0.2627, 0.3606, 0.1923], ["O", 0.6282, 0.7146, 0.2152], ["O", 0.5162, 0.023, 0.693], ["O", 0.9756, 0.1131, 0.4384], ["Ta", 0.2856, 0.3459, 0.5921], ["Ta", 0.7203, 0.3719, 0.9857], ["O", 0.7278, 0.8184, 0.6337], ["La", 0.4974, 0.4847, 0.794], ["O", 0.5892, 0.8869, 0.4059], ["Ta", 0.0918, 0.8855, 0.9457], ["O", 0.6318, 0.0684, 0.0787], ["O", 0.2121, 0.6281, 0.4394], ["Ta", 0.3299, 0.9911, 0.2176], ["Ta", 0.3942, 0.3166, 0.0725], ["O", 0.799, 0.0473, 0.7808], ["Ta", 0.2566, 0.6282, 0.642], ["O", 0.6727, 0.4914, 0.1483], ["O", 0.4129, 0.5397, 0.3134], ["O", 0.1441, 0.2757, 0.9848], ["O", 0.3083, 0.5953, 0.799], ["O", 0.2986, 0.3657, 0.4177], ["O", 0.0718, 0.4341, 0.3615], ["O", 0.0258, 0.3222, 0.7893], ["O", 0.1564, 0.468, 0.6326], ["O", 0.3649, 0.7445, 0.5945], ["O", 0.8751, 0.7739, 0.4109], ["Ta", 0.7234, 0.8054, 0.3338], ["La", 0.2867, 0.6646, 0.0037], ["O", 0.1611, 0.2283, 0.5602], ["O", 0.0043, 0.9758, 0.0818], ["Ta", 0.65, 0.6222, 0.065], ["O", 0.4401, 0.271, 0.5787], ["O", 0.374, 0.1733, 0.0046], ["O", 0.9594, 0.8633, 0.8506], ["O", 0.6151, 0.2186, 0.4], ["O", 0.9356, 0.1417, 0.9463], ["O", 0.389, 0.4966, 0.5916], ["O", 0.7384, 0.2799, 0.1289], ["La", 0.427, 0.7306, 0.3979], ["O", 0.2793, 0.0216, 0.6545], ["O", 0.5025, 0.2918, 0.2042], ["O", 0.8876, 0.456, 0.0248], ["O", 0.2928, 0.335, 0.7696], ["O", 0.6209, 0.9098, 0.8621], ["O", 0.5456, 0.348, 0.9706], ["O", 0.7899, 0.8849, 0.211], ["O", 0.8606, 0.614, 0.6256], ["O", 0.4778, 0.0637, 0.2674], ["La", 0.953, 0.8128, 0.6332], ["Ta", 0.2387, 0.5007, 0.313], ["O", 0.8108, 0.6966, 0.0114], ["O", 0.9458, 0.6078, 0.2046], ["O", 0.8575, 0.2386, 0.6272], ["Ta", 0.9564, 0.6125, 0.04], ["O", 0.6334, 0.6558, 0.4481], ["Ta", 0.0658, 0.1353, 0.053], ["La", 0.8907, 0.4039, 0.24], ["O", 0.581, 0.6574, 0.7391], ["La", 0.0772, 0.7627, 0.3142], ["O", 0.0705, 0.7532, 0.0548], ["O", 0.0954, 0.5411, 0.9389], ["O", 0.2647, 0.0657, 0.4084], ["O", 0.2416, 0.8247, 0.8815], ["La", 0.3815, 0.9952, 0.8672], ["O", 0.7192, 0.0566, 0.5472], ["O", 0.7772, 0.2806, 0.8552], ["O", 0.0977, 0.8978, 0.4985], ["Ta", 0.1667, 0.3913, 0.8797], ["O", 0.1076, 0.6992, 0.6799]]}, "run_times": ["r²SCAN and HSE06 on the channel's crystal in our DFT code (8 atoms): 120 s on 16 vCPUs (Intel Xeon).", "melt, quench and vibrations of the glass with PET-MAD, 6 runs (93 atoms): 1,301 to 1,402 s each on 4 vCPUs (AMD EPYC).", "r²SCAN relaxation of the glass in our DFT code, 6 runs (93 atoms): 274 to 782 s each on 16 vCPUs (AMD EPYC, Intel Xeon).", "levels of the glass in our DFT code, once with HSE06 and twice with dielectric-dependent PBE0, 6 runs (93 atoms): 253 to 1,895 s each on 16 vCPUs (AMD EPYC, Intel Xeon).", "melt and quench of the insulator on the channel with PET-MAD, 10 runs (209 atoms): 513 to 1,065 s each on 16 vCPUs (AMD EPYC, Intel Xeon).", "r²SCAN relaxation of the stack in our DFT code, 10 runs (209 atoms): 185 to 395 s each on 16 vCPUs (AMD EPYC, Intel Xeon)."]}